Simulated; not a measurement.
{"formula": "RbPb3Br7", "space_group": "C2/m", "property": "refractive index and optical absorption", "method": {"name": "r²SCAN+rVV10 by independent particles, moved to HSE06's gap, without excitons, local fields, phonons or spin–orbit coupling", "program": "dft", "known_error": "In our tests on 54 crystals with direct gaps over 1.2 eV, it missed the refractive index measured below the gap by 3% on average, while Abbe numbers were about a quarter too high, and absorption near the edge was often only half the measured."}, "notes": ["If p, d or f levels of Pb form a band edge, spin–orbit coupling mixes them, which can shrink the spread between polarisations.", "The onsets share the error of HSE06's gap. In our tests on ten halides of Tl or Pb, HSE06 without spin–orbit coupling missed the measured gap by 0.3 eV on average, either way.", "In our tests on five halides of Tl or Pb, HSE06's gap with the coupling was 0.4 to 1.0 eV narrower than the measured one.", "Coordinates of k are in the reciprocal axes of the conventional cell.", "The remaining notes are on the crystal's structure and ground state.", "Without spin–orbit coupling, the gap in r²SCAN+rVV10 of a halide of Tl or Pb is typically about 10% too narrow.", "With spin–orbit coupling a gap in r²SCAN+rVV10 is usually too narrow, so it needn't be nearer the real one than the gap without."], "caution": "Some of these results are doubtful; see the notes after them.", "structure": {"cell": {"a": 9.478, "b": 11.106, "c": 7.329, "beta": 106.29}, "sites": [["Rb", "2a", 0, 0, 0], ["Pb", "2b", 0, 0.5, 0], ["Pb", "4h", 0, 0.2717, 0.5], ["Br", "2c", 0, 0, 0.5], ["Br", "4i", 0.3416, 0, 0.2992], ["Br", "8j", 0.1802, 0.2938, 0.2165]], "relaxed_in": "r²SCAN+rVV10", "starting_structure": "a calculated one from the Alexandria database"}, "values": {"refractive_index_at_long_wavelengths": 2.2, "electronic_permittivity": 4.83, "refractive_index_at_589_nm": 2.32, "refractive_index_at_589_nm_by_polarisation": {"along c": 2.25, "perpendicular to the bc plane": 2.28, "along b": 2.42}, "birefringence_at_long_wavelengths": 0.131, "birefringence_at_589_nm": 0.174, "abbe_number": 13, "onset_of_direct_absorption_at_1_per_μm_eV": 3.46, "onset_above_band_gap_eV": 0.15, "onset_of_direct_absorption_at_10_per_μm_eV": 3.81, "direct_absorption_at_589_nm_per_μm": 0, "efficiency_of_an_ideal_solar_cell_0.5_μm_thick_by_direct_absorption_percent": 1.4}, "ground_state": {"method": "r²SCAN+rVV10", "program": "dft", "energy_above_hull_meV_per_atom": 50, "magnetic_order": "none"}, "notes_on_the_results": {"notes": ["Every transition is moved up by 0.45 eV, which makes the least direct gap 3.46 eV, as in HSE06. The band gap in HSE06 is 3.32 eV, and without phonons nothing is absorbed between the two.", "The transition across r²SCAN+rVV10's least direct gap, at a point near k = (0, 0.42, 0.5), is allowed: its Kane energy 2|p|²/m is 1.41 eV, as a mean over polarisations.", "Some polarisation reaches 1 per μm at 3.46 eV, and at 3.79 eV all of them do, a spread of 0.33 eV. The first polarisation lies along b and the last at 25° from c, 90° apart.", "Up to 10 eV, the mean ε₂, smoothed by 0.1 eV, has a peak of 9.3 at 5.0 eV.", "Spin–orbit coupling, which is left out, narrows the least direct gap by 0.58 eV, and may move the onsets by as much. A solar cell's efficiency could be far from this one."]}, "run_times": {"this_property": ["HSE06 single point with band energies (11 atoms, 24 k-points, bands at 6 k-points): 31 s on 16 vCPUs (Intel Xeon).", "r²SCAN+rVV10 single point with independent-particle optics (11 atoms, 50 k-points, 114 bands, k·p interpolation between the k-points): 1.7 min on 4 vCPUs (Intel Xeon).", "r²SCAN+rVV10 single point with independent-particle optics (11 atoms, 50 k-points, 1 k-point for the optics, 27 empty bands): 39 s on 4 vCPUs (Intel Xeon).", "Together these used 18 vCPU-minutes."]}}